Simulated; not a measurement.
{"formula": "Cs6GaBi3", "space_group": "P2_1/m", "property": "electric field gradients and quadrupole couplings", "method": {"name": "r²SCAN+rVV10", "program": "dft", "known_error": "In our tests on 74 crystals, 83 quadrupole couplings of various elements lay typically 10% from the measured ones, and within 25% four times in five, though small ones can be far off."}, "notes": ["The gradients are for atoms at rest. Vzz is the tensor's principal value of largest size. A coupling is the size of eQVzz/h, for the isotope's tabulated quadrupole moment Q (Stone, IAEA, INDC(NDS)-0833, 2021, and for Bi arXiv:2503.19488). A site's number counts its element's sites in the structure's order. The gradients are calculated with harder PAW data than usual, which can change the gradients at elements other than Bi by about a tenth.", "Spin–orbit coupling is left out, which can move the gradients at and beside Bi. In our tests it moved some heavy elements' by next to nothing, and Bi's in Bi₂Se₃ by over half.", "The remaining notes are on the crystal's structure and ground state.", "The ground state's two gaps alone don't show whether spin–orbit coupling has inverted the bands.", "Without spin–orbit coupling, the gap in r²SCAN+rVV10 of a compound of Pb, Bi or Po can be far wider than the real one, as it is in PbTe and Bi₂Te₃.", "With spin–orbit coupling a gap in r²SCAN+rVV10 is usually too narrow, unless the bands are inverted, so it needn't be nearer the real one than the gap without."], "caution": "Some of these results are doubtful; see the notes after them.", "structure": {"cell": {"a": 10.975, "b": 6.537, "c": 12.925, "beta": 101.25}, "sites": [["Cs", "2e", 0.0437, 0.25, 0.0793], ["Cs", "2e", 0.0523, 0.25, 0.4459], ["Cs", "2e", 0.3685, 0.25, 0.9806], ["Cs", "2e", 0.3741, 0.25, 0.3252], ["Cs", "2e", 0.4052, 0.25, 0.6337], ["Cs", "2e", 0.7396, 0.25, 0.2167], ["Ga", "2e", 0.8243, 0.25, 0.7196], ["Bi", "2e", 0.0736, 0.25, 0.768], ["Bi", "2e", 0.6879, 0.25, 0.8773], ["Bi", "2e", 0.7122, 0.25, 0.5143]], "relaxed_in": "r²SCAN+rVV10", "starting_structure": "a guess, made by putting other elements into another crystal's structure, and relaxing or resizing it with learned potentials"}, "values": {"sites": {"Cs1": {"Vzz_1e21_V_per_m2": 2.86, "asymmetry": 0.56, "isotope": "133Cs", "quadrupole_coupling_size_MHz": 0.238, "highest_NQR_line_MHz": 0.049}, "Cs2": {"Vzz_1e21_V_per_m2": -1.75, "asymmetry": 0.4, "isotope": "133Cs", "quadrupole_coupling_size_MHz": 0.146, "highest_NQR_line_MHz": 0.031}, "Cs3": {"Vzz_1e21_V_per_m2": 3.09, "asymmetry": 0.44, "isotope": "133Cs", "quadrupole_coupling_size_MHz": 0.256, "highest_NQR_line_MHz": 0.054}, "Cs4": {"Vzz_1e21_V_per_m2": 10.4, "asymmetry": 0.82, "isotope": "133Cs", "quadrupole_coupling_size_MHz": 0.861, "highest_NQR_line_MHz": 0.171}, "Cs5": {"Vzz_1e21_V_per_m2": -5.7, "asymmetry": 0.28, "isotope": "133Cs", "quadrupole_coupling_size_MHz": 0.473, "highest_NQR_line_MHz": 0.1}, "Cs6": {"Vzz_1e21_V_per_m2": 8.31, "asymmetry": 0.43, "isotope": "133Cs", "quadrupole_coupling_size_MHz": 0.689, "highest_NQR_line_MHz": 0.145}, "Ga": {"Vzz_1e21_V_per_m2": 12.1, "asymmetry": 0.16, "isotope": "69Ga", "quadrupole_coupling_size_MHz": 49.9, "highest_NQR_line_MHz": 25.1}, "Bi1": {"Vzz_1e21_V_per_m2": 45.1, "asymmetry": 0.8, "Vzz_axis": "towards a neighbouring Ga", "isotope": "209Bi", "quadrupole_coupling_size_MHz": 460, "highest_NQR_line_MHz": 72.5}, "Bi2": {"Vzz_1e21_V_per_m2": 44.4, "asymmetry": 0.38, "Vzz_axis": "towards a neighbouring Ga", "isotope": "209Bi", "quadrupole_coupling_size_MHz": 453, "highest_NQR_line_MHz": 74.6}, "Bi3": {"Vzz_1e21_V_per_m2": 52.3, "asymmetry": 0.59, "Vzz_axis": "towards a neighbouring Ga", "isotope": "209Bi", "quadrupole_coupling_size_MHz": 534, "highest_NQR_line_MHz": 86.5}}}, "ground_state": {"method": "r²SCAN+rVV10", "program": "dft", "energy_above_hull_meV_per_atom": 0, "magnetic_order": "none"}, "notes_on_the_results": {"notes": ["By Löwdin's projections, Bi1's p orbital along the axis of Vzz holds 1.05 electrons, and the two across it 1.32 each on average; Bi2's p orbital along the axis of Vzz holds 1.07 electrons, and the two across it 1.33 each on average; Bi3's p orbital along the axis of Vzz holds 1.04 electrons, and the two across it 1.32 each on average. These counts move charge from anions to cations, so they compare only between sites with like neighbours, and to about 0.03 electron. In our tests such counts followed large changes of a gradient, but not always those of about 10%.", "Where the asymmetry is near 1, Vzz's sign and axis say little."]}, "run_times": {"this_property": ["r²SCAN+rVV10 single point with electric field gradients (20 atoms, 50 k-points, 800 eV cutoff): 3.4 min on 16 vCPUs (Intel Xeon).", "r²SCAN+rVV10 single point (20 atoms, 50 k-points): 48 s on 16 vCPUs (Intel Xeon).", "Together these used 68 vCPU-minutes."]}}